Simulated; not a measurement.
{"formula": "Co2CrIn", "space_group": "Fm-3m", "property": "altermagnetism and spin splitting", "method": {"name": "r²SCAN", "program": "dft", "known_error": "Its classing of a given order agreed with a second analysis for all 137 antiferromagnets in our tests, so it is as sure as the calculated order and structure."}, "notes": ["The remaining notes are on the crystal's structure and ground state.", "r²SCAN puts the magnetic metals Cr, Fe and Co too low in energy beside many of their compounds, so one that has been made can seem unstable, most of all where that element is among its competing phases.", "r²SCAN can give a metal moments that are too large, or that the real one lacks, and can choose the wrong order."], "caution": "The crystal's structure or ground state is in some doubt; see the notes after the results.", "values": {"is_altermagnet": false, "largest_spin_moment_within_a_sphere_μB": 2.72}, "structure": {"cell": {"a": 6.023}, "sites": [["Co", "8c", 0.25, 0.25, 0.25], ["Cr", "4a", 0, 0, 0], ["In", "4b", 0.5, 0.5, 0.5]], "relaxed_in": "r²SCAN", "starting_structure": "a calculated one from the Materials Project"}, "ground_state": {"method": "r²SCAN", "program": "dft", "energy_above_hull_meV_per_atom": 209, "magnetic_order": "antiferromagnetic"}, "notes_on_the_results": {"notes": ["In the calculated order, spins are opposed in 1/4 of the Co–Cr pairs at 2.61 Å and in half of the Co–Co pairs at 3.01 Å. The real crystal's pattern can be another.", "It isn't an altermagnet, since a translation takes one spin's atoms to the other's, which makes the two spins' bands the same at every k-point. None of the orders that were searched is one.", "The remaining notes are on the crystal's structure and ground state.", "In its magnetic order, a distortion strains the crystal by up to 1.0% and shifts atoms by up to 0.04 Å, which is averaged out in the structure that is given."]}}